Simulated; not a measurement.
{"material": "amorphous SiO₂/largely crystalline HfO₂ with an oxide layer of 75% Zr and 25% Ce", "family": "dipole layers between amorphous silica and largely crystalline hafnia", "design": {"dopant": "Ce", "codopant": "Zr", "share": 75}, "added_cations_1e14_per_cm2": {"Ce": 1.81, "Zr": 5.44}, "method": "Learned potentials made this structure. NEP89 quenched the two films, and PET-MAD relaxed them, and then, with every mass set to 25 u, melted the middle of the stack at 5000 K, held it at 3200 K for 4.5 ps, cooled it to 1400 K in 9 ps and then to 100 K, and relaxed it. r²SCAN at 500 eV (PAW, Γ point, dipole correction) then relaxed it for up to 12 steps, towards 0.12 eV/Å. Atoms tagged 0 stayed where the potentials put them, and those tagged 2 moved as one body. The undoped stacks' and crystalline oxides' values were calculated beforehand in the DFT code, with the same PAW files. A threshold shift is the vacuum step of a blank, which is the same stack with a layer of HfO₂, less this stack's.", "check_against_measurements": "This method missed its check: for six elements, differences between mean shifts were 0.32 V off, where 0.25 was allowed and predicting no change gives 0.44. That supports a large change's direction, and not its size. The other quantities are unchecked. No measured shift was compared for Ce. No measured shift was compared for Zr.", "limits": "There is no silicon channel, gate metal or fixed charge, and the layer was put at the interface by hand. The potentials have no explicit long-range electrostatics. PET-MAD's energies favour large dipoles more than r²SCAN's do, so it probably exaggerates differences between layers. The slab's free faces can set its gap. The melt's height is fixed by an assumed volume for each oxide, which the added thickness mostly repeats.", "note": "This is one small glass. Its step scatters from glass to glass by 0.6 to 1.2 V, depending on the layer, so only the mean of many is a prediction. A state's shares are as the DFT code divides it among the atoms, and another division would give other shares.", "zero_of_the_shifts": "The blank only adds HfO₂ to HfO₂, which should shift nothing, yet its vacuum step lies 0.26 ± 0.05 V from that of the stack with no layer, for an unknown cause. So the zero of these shifts is unsure by about that much, and those from the blank were mostly more negative than the measured ones.", "threshold_shift_of_all_cells_V": {"mean": -0.289, "standard_error": 0.06, "cells": 124, "mean_from_the_stack_with_no_layer": -0.02}, "r2SCAN": {"vacuum_step_hafnia_less_silica_eV": -0.662, "slab_gap_eV": 1.608, "highest_filled_state_shares": {"O": 0.75, "Si": 0.0, "Hf": 0.01, "Zr": 0.01, "Ce": 0.23}, "lowest_empty_state_shares": {"O": 0.03, "Si": 0.0, "Hf": 0.0, "Zr": 0.0, "Ce": 0.96}, "threshold_shift_V": -0.222, "largest_force_left_eV_per_angstrom": 0.071, "dopants": {"Ce": {"effective_coordination_number": 2.14, "oxygen_bond_angstrom": 1.954, "share_of_its_oxygens_on_Si": 0.0, "share_of_its_oxygens_on_Hf": 0.0}, "Zr": {"effective_coordination_number": 5.24, "oxygen_bond_angstrom": 2.069, "share_of_its_oxygens_on_Si": 0.35, "share_of_its_oxygens_on_Hf": 0.54}}, "Si_O_Si_bridges": 42, "oxygens_on_one_Si": 11, "O_O_bonds": 0}, "structure_from_the_learned_potentials": {"cell_angstrom": [10.5, 10.5, 29.0], "elements": "O Si O O O O Si O O O Si O O Si O O Si Si Si O O Si O O O Si Si O Si O O O Si O O Si Si O O Si O Si O Si O O O O Si Si O O Si O O Si O O Si O O O O O O O Si O O O Si O O O Hf O O O O O Hf O O Hf O O Hf O O O Hf O O O Hf O O O Hf O Hf O O O O O O O O O O O Hf O O Hf Hf Hf O O Hf O O Hf Hf Hf Hf Hf Hf Hf O O O Hf Hf Hf O O O O O O Hf O Zr O Zr O Ce O O O O O O O O O Zr Zr O Zr Zr O O Ce O O", "tags": "010010001011001101110100101100110100100110001000000100100001011101101111112212221112112212212112212111222112122222112122222121222111111121111212111111111111111111111111", "positions_angstrom": [[7.891, 5.193, 6.222], [9.329, 1.773, 10.265], [6.822, 0.282, 7.952], [1.609, 0.13, 7.903], [1.756, 1.825, 10.21], [0.536, 1.276, 5.781], [8.693, 3.921, 6.886], [8.406, 7.182, 7.924], [1.479, 9.019, 14.326], [0.491, 7.145, 7.816], [9.013, 4.664, 9.992], [7.8, 1.79, 9.752], [2.058, 3.404, 5.272], [9.74, 7.282, 8.862], [9.861, 6.053, 9.957], [7.167, 8.577, 9.366], [4.563, 2.6, 8.161], [0.617, 7.961, 13.468], [2.031, 5.112, 12.842], [7.617, 5.128, 10.705], [5.439, 8.671, 7.655], [9.455, 9.35, 11.186], [3.94, 5.146, 5.134], [1.858, 6.798, 5.543], [9.736, 7.628, 14.357], [4.308, 0.776, 5.832], [6.024, 5.547, 10.712], [0.043, 8.766, 12.18], [6.03, 9.64, 8.806], [7.02, 7.79, 5.749], [10.151, 9.828, 16.426], [3.662, 2.936, 15.166], [7.302, 1.797, 8.218], [9.765, 8.673, 9.726], [4.41, 7.724, 5.388], [0.564, 7.515, 6.22], [7.186, 1.003, 15.147], [9.622, 7.086, 5.592], [4.414, 2.258, 5.084], [2.856, 2.892, 10.865], [8.416, 2.011, 15.336], [1.221, 1.483, 8.705], [6.127, 2.892, 8.259], [3.434, 6.524, 5.87], [1.343, 6.612, 12.889], [3.928, 3.719, 7.206], [5.436, 10.142, 5.475], [4.317, 1.161, 7.424], [8.194, 6.815, 6.343], [3.628, 3.622, 5.617], [8.135, 2.38, 6.934], [8.835, 4.743, 14.079], [0.884, 2.815, 6.202], [3.536, 6.479, 7.479], [10.121, 1.414, 8.906], [1.424, 10.497, 6.281], [8.848, 4.271, 8.447], [2.868, 0.084, 5.544], [5.616, 8.594, 6.039], [9.6, 3.329, 10.759], [0.703, 9.109, 5.962], [6.142, 7.09, 11.441], [2.152, 4.334, 11.345], [5.473, 9.762, 10.382], [10.112, 3.799, 6.113], [3.903, 2.864, 9.599], [4.095, 6.75, 8.934], [1.507, 2.741, 7.718], [5.404, 5.838, 9.222], [6.459, 0.608, 16.575], [6.614, 8.569, 10.868], [3.441, 7.585, 10.014], [6.717, 4.637, 16.462], [6.657, 6.084, 20.206], [10.154, 0.588, 22.387], [8.407, 9.972, 22.1], [10.206, 0.838, 20.237], [6.655, 9.65, 23.912], [8.405, 7.249, 21.908], [8.402, 1.999, 21.901], [10.221, 4.785, 18.535], [10.203, 3.343, 19.955], [1.532, 3.472, 18.068], [4.903, 8.503, 23.489], [8.449, 5.986, 18.289], [8.2, 8.709, 17.818], [1.403, 8.505, 23.493], [1.403, 4.726, 22.103], [6.728, 8.602, 19.991], [4.903, 9.973, 22.097], [8.403, 3.25, 23.487], [4.77, 3.346, 17.957], [8.404, 4.724, 22.1], [4.964, 6.019, 18.223], [8.387, 7.397, 19.747], [3.155, 1.958, 23.856], [3.158, 7.209, 23.865], [1.377, 6.017, 18.415], [6.654, 5.838, 22.391], [10.078, 8.577, 19.846], [10.175, 10.06, 18.497], [3.21, 6.102, 20.194], [4.901, 4.725, 22.101], [6.65, 7.21, 23.86], [6.653, 1.958, 23.854], [4.907, 8.864, 18.253], [1.136, 1.76, 15.391], [4.9, 7.25, 21.905], [8.454, 0.708, 18.411], [4.901, 1.999, 21.9], [10.15, 1.956, 23.859], [1.403, 9.974, 22.1], [3.153, 0.588, 22.385], [1.4, 7.252, 21.91], [7.94, 8.907, 11.774], [8.44, 2.182, 19.769], [8.405, 8.502, 23.491], [3.132, 4.834, 18.479], [3.152, 9.651, 23.913], [1.4, 2.001, 21.903], [4.902, 3.25, 23.486], [10.155, 9.649, 23.916], [10.151, 7.207, 23.869], [1.424, 7.474, 19.776], [10.153, 5.84, 22.394], [1.428, 2.182, 19.736], [1.402, 3.252, 23.489], [6.655, 0.587, 22.385], [3.152, 5.84, 22.393], [1.65, 3.681, 15.691], [4.144, 7.848, 15.389], [3.091, 0.825, 20.227], [6.652, 0.849, 20.242], [6.709, 4.794, 18.476], [4.925, 7.451, 19.769], [4.871, 2.286, 19.839], [6.653, 4.398, 23.914], [10.12, 6.091, 20.258], [3.16, 3.384, 20.01], [6.636, 3.349, 19.904], [4.856, 0.871, 18.428], [10.153, 4.397, 23.916], [3.176, 10.0, 18.606], [3.151, 4.398, 23.916], [4.782, 3.528, 13.353], [3.62, 2.38, 12.185], [1.476, 10.427, 15.76], [6.13, 5.063, 13.91], [4.85, 6.201, 15.591], [10.326, 4.491, 16.445], [7.176, 7.275, 15.177], [5.282, 4.42, 11.511], [9.51, 0.49, 11.243], [3.178, 8.588, 20.086], [3.362, 0.229, 16.507], [3.53, 5.159, 13.498], [2.973, 5.086, 16.458], [8.451, 3.48, 18.097], [8.49, 3.884, 15.867], [4.69, 1.774, 16.435], [1.182, 4.204, 13.871], [8.538, 8.67, 15.717], [6.622, 10.093, 18.565], [1.346, 0.785, 18.22], [7.745, 10.096, 14.596], [7.812, 6.272, 13.395], [1.52, 8.829, 18.166], [5.917, 1.862, 14.519]]}, "structure_after_r2SCAN": {"cell_angstrom": [10.5, 10.5, 29.0], "elements": "O Si O O O O Si O O O Si O O Si O O Si Si Si O O Si O O O Si Si O Si O O O Si O O Si Si O O Si O Si O Si O O O O Si Si O O Si O O Si O O Si O O O O O O O Si O O O Si O O O Hf O O O O O Hf O O Hf O O Hf O O O Hf O O O Hf O O O Hf O Hf O O O O O O O O O O O Hf O O Hf Hf Hf O O Hf O O Hf Hf Hf Hf Hf Hf Hf O O O Hf Hf Hf O O O O O O Hf O Zr O Zr O Ce O O O O O O O O O Zr Zr O Zr Zr O O Ce O O", "tags": "010010001011001101110100101100110100100110001000000100100001011101101111112212221112112212212112212111222112122222112122222121222111111121111212111111111111111111111111", "positions_angstrom": [[7.891, 5.193, 6.222], [9.335, 1.769, 10.267], [6.822, 0.282, 7.952], [1.609, 0.13, 7.903], [1.769, 1.787, 10.207], [0.536, 1.276, 5.781], [8.693, 3.921, 6.886], [8.406, 7.182, 7.924], [1.686, 8.972, 14.107], [0.491, 7.145, 7.816], [9.036, 4.663, 9.984], [7.807, 1.795, 9.751], [2.058, 3.404, 5.272], [9.74, 7.282, 8.862], [9.882, 6.056, 9.958], [7.144, 8.544, 9.349], [4.563, 2.6, 8.161], [0.78, 7.901, 13.33], [2.166, 5.06, 12.759], [7.648, 5.148, 10.689], [5.439, 8.671, 7.655], [9.469, 9.338, 11.16], [3.94, 5.146, 5.134], [1.858, 6.798, 5.543], [9.961, 7.5, 14.269], [4.308, 0.776, 5.832], [6.049, 5.557, 10.674], [0.071, 8.68, 12.089], [6.03, 9.64, 8.806], [7.02, 7.79, 5.749], [10.441, 9.717, 16.243], [3.952, 2.834, 15.038], [7.302, 1.797, 8.218], [9.745, 8.694, 9.68], [4.41, 7.724, 5.388], [0.564, 7.515, 6.22], [7.481, 0.882, 14.917], [9.622, 7.086, 5.592], [4.414, 2.258, 5.084], [2.888, 2.835, 10.853], [8.709, 1.891, 15.117], [1.221, 1.483, 8.705], [6.127, 2.892, 8.259], [3.434, 6.524, 5.87], [1.512, 6.568, 12.736], [3.928, 3.719, 7.206], [5.436, 10.142, 5.475], [4.317, 1.161, 7.424], [8.194, 6.815, 6.343], [3.628, 3.622, 5.617], [8.135, 2.38, 6.934], [9.001, 4.647, 13.878], [0.884, 2.815, 6.202], [3.536, 6.479, 7.479], [10.12, 1.427, 8.899], [1.424, 10.497, 6.281], [8.848, 4.271, 8.447], [2.868, 0.084, 5.544], [5.616, 8.594, 6.039], [9.612, 3.328, 10.753], [0.703, 9.109, 5.962], [6.15, 7.083, 11.424], [2.228, 4.298, 11.265], [5.513, 9.801, 10.39], [10.112, 3.799, 6.113], [3.912, 2.812, 9.588], [4.157, 6.791, 8.9], [1.507, 2.741, 7.718], [5.454, 5.861, 9.175], [6.79, 0.432, 16.351], [6.61, 8.567, 10.859], [3.566, 7.694, 9.962], [7.044, 4.487, 16.243], [6.982, 5.906, 19.991], [10.485, 0.399, 22.178], [8.737, 9.783, 21.892], [10.544, 0.657, 20.028], [6.985, 9.461, 23.703], [8.736, 7.06, 21.7], [8.733, 1.81, 21.692], [10.53, 4.624, 18.357], [10.53, 3.159, 19.752], [1.856, 3.301, 17.859], [5.234, 8.314, 23.281], [8.766, 5.822, 18.078], [8.514, 8.55, 17.652], [1.734, 8.316, 23.284], [1.734, 4.537, 21.894], [7.044, 8.437, 19.803], [5.234, 9.784, 21.889], [8.734, 3.061, 23.278], [5.102, 3.189, 17.765], [8.735, 4.535, 21.892], [5.272, 5.856, 18.027], [8.703, 7.222, 19.545], [3.486, 1.768, 23.648], [3.489, 7.02, 23.656], [1.697, 5.844, 18.25], [6.984, 5.648, 22.183], [10.397, 8.398, 19.649], [10.496, 9.893, 18.315], [3.545, 5.923, 20.003], [5.232, 4.536, 21.893], [6.981, 7.02, 23.651], [6.984, 1.769, 23.646], [5.234, 8.683, 18.04], [1.417, 1.666, 15.21], [5.231, 7.061, 21.696], [8.772, 0.547, 18.22], [5.232, 1.81, 21.692], [10.481, 1.767, 23.651], [1.734, 9.785, 21.891], [3.484, 0.399, 22.177], [1.731, 7.063, 21.702], [7.961, 8.881, 11.732], [8.756, 2.018, 19.566], [8.736, 8.313, 23.282], [3.456, 4.664, 18.31], [3.483, 9.462, 23.704], [1.731, 1.812, 21.694], [5.233, 3.061, 23.278], [10.486, 9.46, 23.707], [10.482, 7.018, 23.66], [1.738, 7.311, 19.582], [10.484, 5.651, 22.186], [1.752, 1.999, 19.526], [1.733, 3.063, 23.28], [6.986, 0.398, 22.176], [3.483, 5.651, 22.185], [1.935, 3.581, 15.554], [4.324, 7.827, 15.15], [3.418, 0.637, 20.008], [6.969, 0.674, 20.039], [7.02, 4.619, 18.256], [5.252, 7.278, 19.57], [5.197, 2.103, 19.64], [6.984, 4.209, 23.706], [10.427, 5.914, 20.056], [3.479, 3.196, 19.818], [6.951, 3.175, 19.697], [5.185, 0.699, 18.214], [10.484, 4.208, 23.708], [3.506, 9.816, 18.392], [3.482, 4.209, 23.708], [4.943, 3.447, 13.241], [3.673, 2.323, 12.156], [1.765, 10.341, 15.579], [6.275, 5.037, 13.732], [5.034, 6.195, 15.451], [10.626, 4.392, 16.277], [7.38, 7.245, 15.05], [5.312, 4.371, 11.384], [9.526, 0.476, 11.232], [3.506, 8.41, 19.872], [3.667, 0.106, 16.3], [3.667, 5.067, 13.413], [3.252, 4.982, 16.307], [8.763, 3.315, 17.904], [8.806, 3.756, 15.673], [5.014, 1.622, 16.248], [1.319, 4.156, 13.783], [8.796, 8.607, 15.566], [6.943, 9.921, 18.378], [1.663, 0.615, 17.991], [8.054, 9.991, 14.339], [7.972, 6.222, 13.286], [1.833, 8.66, 17.975], [6.19, 1.74, 14.327]]}, "run_times": ["melt and quench of 2 cells with the learned potential PET-MAD, 64 runs (168 atoms): 2,177 to 7,781 s each on 4 vCPUs (AMD EPYC, Intel Xeon).", "r²SCAN relaxation, 128 runs (168 atoms): 385 to 3,536 s each on 16 vCPUs (AMD EPYC, Intel Xeon).", "HSE06 single point, 4 runs (168 atoms): 550 to 2,776 s each on 16 vCPUs (AMD EPYC, Intel Xeon)."]}